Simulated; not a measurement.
{"formula": "Au5In4Sn", "space_group": "I4/m", "property": "optical response and colour of a metal", "method": {"name": "r²SCAN", "program": "dft", "known_error": "In our tests on 21 metals, its reflectance near 633 nm missed the measured one by 4 percentage points in the median, but by 19 to 28 in copper, TiN and AuAl₂, and in an earlier test by 38 in VN."}, "notes": ["The spectrum is that of independent particles, without local fields or spin–orbit coupling. The free electrons' damping isn't calculated, but taken as 0.1 eV. The transitions between bands are smeared by 0.1 eV, and their lifetimes, which would smooth peaks and dips, are left out.", "A reflectance is a flat surface's at normal incidence, and the colour is that of its mirror reflection in daylight. They and ε are means over polarisations. The film is free-standing and has that mean ε, and the sunlight is AM1.5G. The sphere is far smaller than the wavelength, and a value for a range is a mean over photon energy.", "r²SCAN puts the filled d bands of Au too high, so any transitions from them begin too low, in a true metal by some tenths of an eV.", "The lowest plasmon is taken as the first energy at which ε₁ rises through zero with an ε₂ under 2, or under 5 if that zero is sharp. The strongest peak of energy loss can lie far higher. Over 8 eV ε₁ often grazes zero, so the plasmon can be many eV wide, and another zero could have counted. Its energy hasn't been tested against measurement."], "values": {"unscreened_plasma_energy_of_free_electrons_eV": 7.91, "polarisation_of_plasmon_and_onset": "none, as they are those of the mean ε", "lowest_plasmon_eV": 9.81, "interband_onset_eV": null, "reflectance_percent": {"450 nm": 85, "550 nm": 85, "633 nm": 83, "650 nm": 83}, "permittivity_at_633_nm": {"ε1": -30, "ε2": 21}, "interband_ε2": {"0.5 eV": 106, "0.75 eV": 49, "1 eV": 28, "1.25 eV": 24, "1.5 eV": 31, "2 eV": 19, "3 eV": 4.5, "5 eV": 3.5}, "plasmonic_quality_−ε1/ε2_at_633_nm": 1.5, "colour_CIELAB": {"L*": 94, "a*": -1, "b*": -1, "C*": 1}, "sunlight_absorbed_by_an_opaque_piece_percent": 15, "daylight_through_a_10_nm_film_percent": 17, "width_of_hyperbolic_range_eV": 0.0, "absorption_of_a_small_sphere_in_water_um2_per_um3": {"400 to 700 nm": 6.6, "700 to 1350 nm": 2.0}, "mean_interband_ε2_from_800_to_2500_nm": 41}, "structure": {"cell": {"a": 8.984, "c": 5.685}, "sites": [["Au", "2a", 0, 0, 0], ["Au", "8h", 0.2022, 0.3974, 0], ["In", "8h", 0.0972, 0.6971, 0], ["Sn", "2b", 0, 0, 0.5]], "relaxed_in": "r²SCAN", "starting_structure": "a calculated one from the Alexandria database"}, "ground_state": {"method": "r²SCAN", "program": "dft", "energy_above_hull_meV_per_atom": 63, "magnetic_order": "none"}, "notes_on_the_results": {"notes": ["With the transitions between bands, the lowest plasmon lies at 9.81 eV, where the mean ε₁ rises through zero and ε₂, with the free electrons' part, is 1.1.", "Up to 8 eV, the mean ε₂ of the transitions between bands has local peaks of 31 at 1.6 eV and 3.5 at 5.1 eV. It is already over 1 at 0.3 eV, the lowest energy that is looked at, so no onset is given. A clear window, in which it stays under 1 just above the plasmon, is looked for only where the plasmon lies under 5 eV.", "Between 0.5 and 5 eV, a small sphere of it in water absorbs with its most prominent peak at 4.28 eV, where its cross-section for each volume is 210 μm² per μm³ and ε is −3.9 + 2.1i. The sphere's plasmon needs ε₁ near −3.5 and a small ε₂."]}, "run_times": {"this_property": ["r²SCAN single point with independent-particle optics (10 atoms, 256 k-points, 128-point k-mesh for the optics, 148 bands, k·p interpolation between the k-points): 96 s on 4 vCPUs (AMD EPYC)."]}}